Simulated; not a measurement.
{"formula": "EuYb2SbI3", "space_group": "P4/mmm", "property": "magnetic ground state among collinear orders", "method": {"name": "r²SCAN+rVV10", "program": "dft", "known_error": "On compounds whose moments are Eu's in our tests, it told rightly whether a magnet has a net moment or is an antiferromagnet in 40 of 65, gave a net moment to 25 of the 51 antiferromagnets, and gave moments to all 6 that have no magnetic order. Its competing phases and elements may have used any of our builds. Put on one zero, their energies agreed within 0.13 meV per atom in nine of ten, but about one magnetic run in fifty ended in another state."}, "notes": ["The moments are spins alone, and a site's is that within a sphere whose radius is about 0.4 of its atom's shortest bond.", "The values with spin–orbit coupling rest on a further run, with no atom moved and the spins started along c. All the others leave it out.", "The polarisation is averaged over about 0.1 eV.", "r²SCAN can make the volume of a compound of divalent Eu 5% too small. r²SCAN binds trivalent Yb too weakly, by about 0.6 eV for each Yb atom beyond its usual error, and divalent YbCl₂ by 0.4, in our tests against measurement."], "caution": "Some of these results are doubtful; see the notes after them.", "structure": {"cell": {"a": 6.316, "c": 6.36}, "sites": [["Eu", "1a", 0, 0, 0], ["Yb", "2e", 0, 0.5, 0.5], ["Sb", "1b", 0, 0, 0.5], ["I", "1d", 0.5, 0.5, 0.5], ["I", "2f", 0, 0.5, 0]], "relaxed_in": "r²SCAN+rVV10", "starting_structure": "a calculated one from the Open Quantum Materials Database"}, "values": {"magnetic_order": "ferromagnetic", "kind_of_order_is_decided_in_this_method": false, "net_moment_μB_per_formula_unit": 7.0, "magnetisation_T": 0.32, "site_moments_μB": {"Eu": 6.88, "Sb": -0.03}, "spin_polarisation_at_fermi_level_percent": 61, "whole_band_gap_of_the_insulating_spin_eV": 0.16, "with_spin_orbit": {"sizes_of_spin_moments_μB": {"Eu": 6.86}, "net_spin_moment_μB_per_formula_unit": 7.01}, "without_it_on_the_same_k_points": {"sizes_of_spin_moments_μB": {"Eu": 6.89}, "net_spin_moment_μB_per_formula_unit": 7.01}, "list_of_orders": [{"order": "parallel spins", "energy_meV_per_magnetic_atom": 0}, {"order": "spins opposed in none of the Eu–Eu pairs at 6.32 Å and all at 6.36 Å", "energy_meV_per_magnetic_atom": 0.6}, {"order": "spins opposed in half of the Eu–Eu pairs at 6.32 Å and all at 6.36 Å", "energy_meV_per_magnetic_atom": 0.7}, {"order": "spins opposed in all of the Eu–Eu pairs at 6.32 Å and all at 6.36 Å", "energy_meV_per_magnetic_atom": 1.1}]}, "ground_state": {"method": "r²SCAN+rVV10", "program": "dft", "energy_above_hull_meV_per_atom": 30}, "notes_on_the_results": {"notes": ["By their coarse meshes of k-points, the list's energies can be several meV off.", "The magnetic order is undecided, since the lowest states are too close to rank with confidence. One of them has opposed spins and no net moment, and the values are for another. The pairs that I bridges at over 140° are Eu–I–Eu at 6.32 Å (180°).", "This is the lowest state found from eight collinear starts. The list's distances and energies, per Eu, are from rougher runs with fewer k-points, on the structure relaxed from parallel spins. With the two compared states relaxed and with the full k-points, the best other state lies 0.4 meV per Eu higher. The list leaves out further states, from +2.9 up.", "It is a half-metal, with its gap in the minority spin. The polarisation's average reaches an edge of that gap, so the polarisation isn't a half-metal's 100% in the other spin, and the crystal may only be near one. r²SCAN puts europium's and ytterbium's filled 4f states too high, which often closes a gap, and then makes its magnetic order and spin polarisation unreliable. In that functional the crystal's electrons nearly fill whole bands, so the real one may well be a semiconductor.", "Spin–orbit coupling takes the ground state's density of states at the Fermi level from 0.10 to 5.34 per eV per atom. So large a change may come from a sharp peak, and is then unreliable.", "r²SCAN+rVV10 can choose the wrong magnetic order in a metal."]}}